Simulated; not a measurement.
{"formula": "Hg2InBi5", "space_group": "Cm", "property": "plasma frequency and Fermi velocity", "method": {"name": "r²SCAN+rVV10", "program": "The DFT code and BoltzTraP2 26.3.1", "known_error": "In our tests on 28 metals, its plasma frequencies missed the measured ones by 13% in the median and were mostly too high, most of all in the magnets Fe and FeSn, at 1.7 and 2.6 times the measured."}, "notes": ["BoltzTraP2 interpolated the bands from 1791 irreducible k-points. The sums over the Fermi surface are at 300 K, without spin–orbit coupling. The plasma frequency is Drude's, unscreened. All electrons are taken to have one mean free path λ, which isn't calculated. Correlations that make electrons heavier are left out."], "values": {"plasma_frequency_eV": 3.84, "rms_fermi_velocity_1e5_m_per_s": 6.69, "resistivity_times_mean_free_path_1e-16_ohm_m2": 23.9, "lowest_plasma_frequency_eV": 3.42, "highest_plasma_frequency_eV": 4.43, "resistivity_times_mean_free_path_along_best_axis_1e-16_ohm_m2": 20.0, "resistivity_times_mean_free_path_along_worst_axis_1e-16_ohm_m2": 27.4}, "structure": {"cell": {"a": 9.589, "b": 8.784, "c": 7.153, "beta": 126.98}, "sites": [["Hg", "2a", 0, 0, 0], ["Hg", "2a", 0.4959, 0, 0.4869], ["In", "2a", 0.0993, 0, 0.4683], ["Bi", "2a", 0.4136, 0, -0.0037], ["Bi", "4b", 0.1934, 0.2801, 0.9496], ["Bi", "4b", 0.3131, 0.3159, 0.4768]], "relaxed_in": "r²SCAN+rVV10", "starting_structure": "a calculated one from the Alexandria database"}, "ground_state": {"method": "r²SCAN+rVV10", "program": "dft", "energy_above_hull_meV_per_atom": 106, "magnetic_order": "none"}, "notes_on_the_results": {"notes": ["The plasma frequency is 4.43 eV normal to the ab plane, 3.59 along b and 3.42 along a, with a root mean square of 3.84. On their own k-mesh, these sums have 0.38 states per eV and atom at the Fermi level.", "The resistivity times λ is 20.0 × 10⁻¹⁶ Ω m² at 3° from the normal to the ab plane, 25.9 along b and 27.4 at 3° from a, with a harmonic mean of 23.9."]}, "run_times": {"this_property": ["r²SCAN+rVV10 single point with band energies, 7 runs (8 atoms, 180 k-points): from 16 s (bands at 88 k-points) to 95 s (bands at 1,791 k-points) on 16 vCPUs (AMD EPYC), summing to 4.8 min.", "BoltzTraP2, band interpolation and Boltzmann transport, 4 runs (8 atoms): from 8 s (5 bands, 88 irreducible k-points) to 20 s (6 bands, 1,791 irreducible k-points) on 4 vCPUs (AMD EPYC), summing to 51 s.", "Together these used 80 vCPU-minutes."]}}